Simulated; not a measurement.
{"formula": "Ag2MgSiTe4", "space_group": "I-42m", "property": "point defect", "of": {"defect": "Eu on Ag's site"}, "method": {"name": "HSE06 supercell at one k-point, with the atoms held where r²SCAN+rVV10 left them after a search in PBEsol, and corrected for its size", "program": "VASP 6.6.1, with our DFT code for the band gap and the permittivities, and pydefect 0.10.1 for the correction", "known_error": "Levels of a 4f shell weren't checked against measurement, but in r²SCAN Eu's lay 1.1 and 2.9 eV nearer the valence band, in two crystals, than an empirical model of spectra puts them."}, "notes": ["Charges from +2 to 0 were calculated, in a supercell of 48 atoms whose images lie 11.7 Å apart. There, at one mean-value k-point, away from Γ, VASP relaxed nine defect structures with PBEsol, and then, with r²SCAN+rVV10, the best at each charge that the defect held. A relaxation stops, often at its first step in the second functional, once it is predicted to gain under 4 meV more in the first or 8 meV in the second, and that gain is counted. One that runs out of steps may have up to 50 meV left. The size correction (after Kumagai and Oba) uses a static permittivity of 9.8 to 9.9 by axis.", "Each charge's spin was set by Hund's rule.", "The remaining notes are on the crystal's structure and ground state.", "r²SCAN+rVV10 puts Cu's and Ag's filled d levels too high, so such a compound's gap is typically 0.6 to 1.1 eV too narrow, and can close.", "With spin–orbit coupling a gap in r²SCAN+rVV10 is usually too narrow, so it needn't be nearer the real one than the gap without."], "caution": "Some of these results are doubtful; see the notes after them.", "structure": {"cell": {"a": 6.27, "c": 12.535}, "sites": [["Ag", "4d", 0, 0.5, 0.25], ["Mg", "2a", 0, 0, 0], ["Si", "2b", 0, 0, 0.5], ["Te", "8i", 0.2297, 0.2297, 0.3799]], "relaxed_in": "r²SCAN+rVV10", "starting_structure": "a calculated one, made by putting other elements into a structure from the Materials Project or the Crystallography Open Database and relaxing it with the learned potential PET-OMat"}, "values": {"stable_charges": null, "transition_levels": null}, "ground_state": {"method": "r²SCAN+rVV10", "program": "our DFT code", "energy_above_hull_meV_per_atom": 30, "magnetic_order": "none"}, "notes_on_the_results": {"notes": ["VASP then ran HSE06 on three of the defect's structures and on the perfect cell, with the atoms held. Those are the states that were stable in r²SCAN or might become so, with any other spin that lay lowest in PBEsol but that neither of the two could hold, and the hybrid hasn't tested any other charge. The valence-band top is the perfect cell's highest level, moved by r²SCAN's step from its k-point to the true top, and the gap of 1.4 eV is HSE06's by our DFT code. These values leave out spin–orbit coupling, which narrows the ground state's gap by 0.18 eV.", "Its levels in HSE06 aren't settled, since not every run finished soundly.", "Counting from the valence-band top, the study from r²SCAN+rVV10's energies, in the same gap, has (+1/0) at 1.29 eV. Not all of that study's levels are settled.", "These further numbers aren't settled. HSE06 has only a state at a charge of +1, and so no level."]}, "run_times": {"this_property": ["Our DFT code, r²SCAN single point, 2 runs (8 atoms): 10 s (36 k-points) and 12 s (147 k-points) on 4 vCPUs (AMD EPYC).", "Our DFT code, r²SCAN single point with band energies, 2 runs (8 atoms, 36 k-points): 12 s (bands at 17 k-points) and 16 s (bands at 39 k-points) on 4 vCPUs (AMD EPYC).", "Our DFT code, HSE06 single point with band energies (8 atoms, 75 k-points, bands at 3 k-points): 78 s on 16 vCPUs (AMD EPYC).", "Our DFT code, r²SCAN single point with band energies (8 atoms, 75 k-points, bands at 4 k-points): 12 s on 4 vCPUs (Intel Xeon Platinum 8488C).", "Our DFT code, r²SCAN DFPT Γ-point phonons, permittivity and Born charges with their ground state (8 atoms, 5×5×5 k-mesh, 7×7×7 k-mesh for the density and further k-points of its own for the field's response): 4.6 min on 4 vCPUs (Intel Xeon 6975P-C).", "pydefect, finite-size charge corrections, 8 runs: 2 to 3 s each on 4 vCPUs (AMD EPYC), summing to 19 s.", "Its runs, timed or not, include those on the perfect crystal, and the semilocal search for the defect's structures."]}}